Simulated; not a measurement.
{"what": "The passage of one Cd atom through monolayer h-BN with a Stone–Wales defect.", "series": ["Metals through monolayer h-BN with a Stone–Wales defect (the metal changes)", "Cd through openings in monolayer h-BN (the opening changes)", "Cd through sheets with a Stone–Wales defect (the sheet changes)"], "method": "Plane-wave PAW DFT in our DFT code, with a smooth cutoff about 510 eV, Gaussian smearing of 0.01 eV, a dipole correction and a search for lower electronic states at each minimum and top. Structures, and every value that names no other method, are from r²SCAN+rVV10 on Γ alone, at its own lattice constant. The values of HSE06+rVV10, rev-vdW-DF2, RPBE are single points at those structures, and not their own minima or saddles. HSE06's rVV10 has our DFT code's own fitted damping. RPBE has no dispersion. The periodic cell is neutral, with one guest, and the sheet free-standing, with no substrate, metal film or field. Energies are static, with no zero-point or thermal terms, and with collinear spin and no spin–orbit coupling.", "search": "The learned potential PET-MAD-S 1.6 proposed the structures: it dropped the atom on up to ten spots of each face (or of one, where they're alike) and put it at 16 random places in the sheet, all within 2.5 Å of the defect's middle, and relaxed 14 ways through, of which 1 had its minima relaxed in DFT. The minima and tops given here were then relaxed in r²SCAN+rVV10, with every atom free and the cell fixed, the tops by a climbing elastic band. The atom was also dropped into the widest channel in r²SCAN+rVV10 itself. The path is the lowest over all those hops, which may be joined through copies by symmetry. Hops that looked far lower than the highest weren't climbed. No path was tried on which the atom stays behind in place of one of the sheet's, so a lower route may exist.", "lab_check": "The barriers are unchecked, as we found no measured one for a metal's passage through a known opening. Against related measurements, mostly on supported sheets or bulk crystals, r²SCAN+rVV10 missed two of our marks. Taking a top under the free atom's energy plus 0.3 eV as passable, it gave 4 of 5 reported outcomes (3 of them inferred with DFT's help), but not the only one that was blocked, Au at bilayer silica. For K on graphene it gave a binding 46% (0.46 eV) stronger, and a height just over 7% lower, than those on graphite, against marks of 25% and 7%. It met our marks on 6 bond lengths in graphene's holes (1.2% off on average; 4 are EXAFS fits of N-doped carbon powders) and on adatoms' sites and magnetism (5 of 6 right, but not Co's site).", "known_errors": "The search can miss a lower path or minimum. A second one, with other random starts and twice the effort, moved 5 of 58 random cases' barriers by over 0.1 eV: one down by 0.4 eV (53%), and four up by 8 to 14%. Another learned potential led DFT to a barrier over 0.1 eV lower in 2 of 27 (by 4 to 5%), and to such a deeper minimum in 1 of 28 (by 7% of its binding). Cells about twice as large moved 10 barriers by 0.05 eV on average (1.5% of their mean, but 45% of the smallest), and their binding energies by up to 7%, though the cases that depend most on the k-mesh weren't among them. In 4 cases VASP, on the same structures, differed by up to 0.02 eV in the barrier (at most 8%) and up to 0.13 eV in the binding energy (29% of that one).", "definitions": "A minimum counts if the guest has pulled none of the sheet's atoms from its place and lies within 3.3 Å of the defect's axis, or else only where no other was found. A landing is the lowest such one that an atom dropped from that side relaxed into, which can lie within the sheet, or at which the proposed paths stopped at over 0.5 Å from the middle on that side, if the way from there has the same top. A barrier is the path's top over that landing, so it leaves out the energy to get away again afterwards. The binding energy is the free atom's and the empty sheet's, less that of the deepest minimum that counts, which needn't lie on the path. A height is over the sheet's middle plane, as that lies about the atom. The solid metal is hcp Cd.", "empty_sheet": {"cell": "B36N36", "unstrained_lattice_constant_A": 2.499, "faces_are_alike": false, "widest_straight_channel_radius_to_the_nuclei_A": 1.52, "buckling_A": 1.64, "cell_moment_muB": {"r²SCAN+rVV10": 0.0, "HSE06+rVV10": 0.0, "rev-vdW-DF2": 0.0, "RPBE": 0.0}, "highest_filled_and_lowest_empty_level_from_the_upper_vacuum_eV": {"r²SCAN+rVV10": [-5.66, -1.74], "HSE06+rVV10": [-6.22, -1.52]}, "about": "This is the lowest form that was found from starts near the plain cut. One whose atoms have hopped to other sites could be lower.", "largest_move_as_the_opening_relaxed_A": 0.89}, "free_atom_moment_muB": {"r²SCAN+rVV10": 0.0, "HSE06+rVV10": 0.0, "rev-vdW-DF2": 0.0, "RPBE": 0.0}, "outcome": "In the atom's deepest minimum the rotated bond has turned back, so the defect is gone, which gains the sheet alone 7.2 eV in r²SCAN+rVV10. The lowest path that was found goes by way of that healed sheet, so its top is no barrier for passing through the defect, and neither that nor a binding energy is given.", "landing_from_above": {"height_A": 3.3, "nearest_neighbours_A": {"N": [3.56, 3.63, 3.65], "B": [3.58, 3.59, 3.66]}, "guest_hirshfeld_moment_muB": 0.0, "guest_bader_charge_e": 0.03, "sheet_bonds_opened": ["B–B from 1.69 to 2.50 Å", "N–N from 1.45 to 2.50 Å"], "sheet_bonds_made": ["B–N from 2.47 to 1.44 Å", "B–N from 2.64 to 1.44 Å"], "largest_move_of_a_sheet_atom_A": 1.05, "cell_moment_muB": {"r²SCAN+rVV10": 0.0, "HSE06+rVV10": 0.0, "rev-vdW-DF2": 0.0, "RPBE": 0.0}, "highest_filled_and_lowest_empty_level_from_the_upper_vacuum_eV": {"r²SCAN+rVV10": [-5.7, -1.12], "HSE06+rVV10": [-5.83, -1.13]}}, "landing_from_below": {"height_A": -3.32, "nearest_neighbours_A": {"B": [3.59, 3.64, 3.65], "N": [3.61, 3.62, 3.67]}, "guest_hirshfeld_moment_muB": 0.0, "guest_bader_charge_e": 0.03, "sheet_bonds_opened": ["B–B from 1.69 to 2.50 Å", "N–N from 1.45 to 2.50 Å"], "sheet_bonds_made": ["B–N from 2.47 to 1.44 Å", "B–N from 2.64 to 1.44 Å"], "largest_move_of_a_sheet_atom_A": 1.05, "cell_moment_muB": {"r²SCAN+rVV10": 0.0, "HSE06+rVV10": 0.0, "rev-vdW-DF2": 0.0, "RPBE": 0.0}, "highest_filled_and_lowest_empty_level_from_the_upper_vacuum_eV": {"r²SCAN+rVV10": [-5.63, -1.04], "HSE06+rVV10": [-5.79, -1.07]}}, "top_of_the_path": {"height_A": 0.36, "nearest_neighbours_A": {"N": [2.01, 2.01], "B": [2.31]}, "guest_hirshfeld_moment_muB": 0.0, "guest_bader_charge_e": 1.07, "sheet_bonds_opened": ["B–N from 1.46 to 3.60 Å", "N–N from 1.45 to 3.24 Å"], "largest_move_of_a_sheet_atom_A": 2.7, "cell_moment_muB": {"r²SCAN+rVV10": 0.0, "HSE06+rVV10": 0.0, "rev-vdW-DF2": 0.0, "RPBE": 0.0}, "highest_filled_and_lowest_empty_level_from_the_upper_vacuum_eV": {"r²SCAN+rVV10": [-5.64, -3.66], "HSE06+rVV10": [-6.22, -3.45]}, "energy_of_bending_the_sheet_alone_eV": 5.46}, "path": {"about": "From above to below, in r²SCAN+rVV10. Energies count from the landing from above, and the images' include the smearing's entropy.", "steps": [{"minimum_eV": 0.0, "height_A": 3.3, "nearest_neighbours_A": {"N": [3.56, 3.63, 3.65], "B": [3.58, 3.59, 3.66]}}, {"hop": "climbed", "top_eV": 9.37, "images_height_A": [3.3, 3.33, 3.19, 2.5, 2.23, 1.67, 1.59, 1.65, 1.55], "images_eV": [0.0, 0.0, 0.06, 1.05, 7.05, 9.37, 9.25, 9.27, 9.27], "images_cell_moment_muB": [0, 0, 0, 0, 0, 0, 0, 0, 0]}, {"minimum_eV": 9.27, "height_A": 1.55, "nearest_neighbours_A": {"N": [2.05, 2.07]}}, {"hop": "climbed", "top_eV": 9.59, "images_height_A": [1.55, 1.41, 1.12, 0.36, -1.03, -1.2], "images_eV": [9.27, 9.3, 9.41, 9.59, 9.0, 8.8], "images_cell_moment_muB": [0, 0, 0, 0, 0, 0]}, {"minimum_eV": 8.8, "height_A": -1.2, "nearest_neighbours_A": {"N": [2.04, 2.06, 2.29], "B": [2.29]}}, {"hop": "climbed", "top_eV": 9.4, "images_height_A": [-1.2, -1.34, -1.72, -2.18, -2.58, -3.3, -3.36, -3.34, -3.32], "images_eV": [8.8, 8.95, 9.4, 8.36, 1.65, 0.17, 0.01, 0.0, 0.0], "images_cell_moment_muB": [0, 0, 0, 0, 0, 0, 0, 0, 0]}, {"minimum_eV": 0.0, "height_A": -3.32, "nearest_neighbours_A": {"B": [3.59, 3.64, 3.65], "N": [3.61, 3.62, 3.67]}}], "crosses_this_far_from_the_axis_A": 0.3}, "structures": {"about": "Cartesian positions in Å, from r²SCAN+rVV10, of the guest and of 24 of the sheet's atoms about its way.", "cell": [[14.996, 0.0, 0.0], [-7.498, 12.987, 0.0], [0.0, 0.0, 14.0]], "empty": ["B -0.38 -0.44 -0.41", "N 0.29 0.62 0.12", "B -1.72 2.45 0.18", "N -0.36 1.90 0.38", "N -1.79 3.93 0.28", "B 1.82 -3.98 -0.34", "B 0.43 -1.92 -0.59", "N 1.75 -2.51 -0.36", "B 1.76 0.66 0.34", "N 2.94 -0.26 0.14", "B 0.75 2.72 0.72", "N 1.98 1.99 0.79", "N 0.67 4.13 0.76", "B 2.96 -1.73 -0.09", "B 4.28 0.40 0.23", "B 3.22 2.64 0.67", "N -4.33 -0.40 -0.32", "N -3.21 -2.63 -0.62", "B -3.01 0.27 -0.32", "N -1.82 -0.55 -0.58", "N -2.97 1.72 -0.06", "B -0.67 -4.13 -0.63", "B -1.95 -1.98 -0.74", "N -0.71 -2.74 -0.86"], "landing_from_above": ["Cd 0.59 0.96 3.29", "B -0.63 0.36 -0.02", "N 0.62 -0.36 -0.02", "B -1.88 2.53 -0.01", "N -0.62 1.80 -0.02", "N -1.87 3.97 -0.01", "B 1.87 -3.97 0.01", "B 0.62 -1.80 0.00", "N 1.87 -2.53 0.01", "B 1.88 0.36 -0.01", "N 3.12 -0.36 0.00", "B 0.62 2.53 -0.02", "N 1.87 1.80 -0.02", "N 0.62 3.97 -0.01", "B 3.12 -1.80 0.01", "B 4.37 0.36 0.01", "B 3.13 2.53 0.00", "N -4.37 -0.36 0.00", "N -3.12 -2.53 0.00", "B -3.12 0.36 -0.01", "N -1.87 -0.36 -0.01", "N -3.12 1.80 -0.01", "B -0.62 -3.97 0.01", "B -1.87 -1.80 0.00", "N -0.62 -2.53 0.00"], "landing_from_below": ["Cd -0.69 3.17 -3.28", "B -0.62 0.36 0.04", "N 0.62 -0.36 0.03", "B -1.88 2.52 0.05", "N -0.62 1.80 0.06", "N -1.87 3.97 0.05", "B 1.87 -3.97 -0.01", "B 0.62 -1.80 0.01", "N 1.87 -2.53 0.00", "B 1.87 0.36 0.03", "N 3.12 -0.36 0.01", "B 0.63 2.52 0.06", "N 1.87 1.80 0.04", "N 0.62 3.97 0.05", "B 3.12 -1.80 0.00", "B 4.37 0.36 0.00", "B 3.12 2.53 0.02", "N -4.37 -0.36 -0.01", "N -3.12 -2.53 -0.02", "B -3.12 0.36 0.01", "N -1.87 -0.36 0.02", "N -3.12 1.80 0.03", "B -0.62 -3.97 -0.02", "B -1.87 -1.80 0.00", "N -0.62 -2.53 -0.01"], "top_of_the_path": ["Cd -0.21 0.20 -0.40", "B 0.74 -1.12 -2.04", "N 1.33 -0.01 -2.28", "B -1.87 2.61 -0.34", "N -0.65 2.11 -0.85", "N -1.90 4.04 -0.09", "B 1.83 -3.98 0.06", "B 0.48 -2.18 -0.75", "N 1.82 -2.56 -0.33", "B 2.16 0.58 -1.22", "N 3.14 -0.31 -0.59", "B 0.61 2.72 -0.69", "N 1.93 1.95 -0.76", "N 0.63 4.09 -0.25", "B 3.07 -1.77 -0.38", "B 4.37 0.40 -0.21", "B 3.12 2.60 -0.26", "N -4.41 -0.36 0.19", "N -3.21 -2.58 0.24", "B -3.13 0.34 0.12", "N -1.97 -0.49 0.25", "N -3.09 1.80 -0.06", "B -0.69 -4.03 0.21", "B -1.97 -1.89 0.10", "N -0.72 -2.64 -0.15"]}, "run_times": ["relaxation with r²SCAN+rVV10 in our DFT code (2 atoms): 4 s on 8 vCPUs (AMD EPYC).", "starting structures, relaxed by the learned potential PET-MAD-S 1.6 (72 atoms): 128 s on 4 vCPUs (AMD EPYC).", "r²SCAN+rVV10 relaxations in our DFT code, with searches for lower electronic states, 20 runs (72 to 73 atoms): 30 to 289 s each on 16 vCPUs (AMD EPYC, AMD EPYC 9755, Intel Xeon, Intel Xeon 6975P-C).", "a search for resting places and paths, by the learned potential PET-MAD-S 1.6 (73 atoms): 2,133 s on 8 vCPUs (Intel Xeon).", "r²SCAN+rVV10 climbing elastic band in our DFT code, with a search for lower electronic states at its top, 4 runs (73 atoms): 276 to 476 s each on 16 vCPUs (AMD EPYC 9755).", "single points in our DFT code, with searches for lower electronic states, by r²SCAN+rVV10, rev-vdW-DF2, RPBE, 5 runs (1 to 73 atoms): 33 to 160 s each on 16 vCPUs (AMD EPYC, AMD EPYC 9755, Intel Xeon).", "HSE06+rVV10 single point in our DFT code, started from r²SCAN+rVV10's, with searches for lower electronic states, 3 runs (73 atoms): 20 s each on one H100.", "single points in our DFT code, with searches for lower electronic states, by r²SCAN+rVV10 (72 atoms): 99 s on 16 vCPUs (AMD EPYC 9755).", "HSE06+rVV10 single point in our DFT code, started from r²SCAN+rVV10's, with searches for lower electronic states, 2 runs (1 to 72 atoms): 11 to 19 s each on one H200.", "r²SCAN+rVV10 relaxation of the solid metal in our DFT code (2 atoms): 16 s on 8 vCPUs (Intel Xeon)."]}